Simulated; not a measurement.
{"formula": "CuAu", "space_group": "P4/mmm", "property": "Seebeck coefficient against doping and temperature", "of": {"carriers": "holes"}, "method": {"name": "Boltzmann equation at a constant relaxation time, on r²SCAN's bands with spin–orbit coupling", "program": "The DFT code and BoltzTraP2 26.3.1", "known_error": "In our tests on six undoped semimetals at 300 K, it had the wrong sign in four, and missed the measured coefficients by 9 to 177 μV/K. In later tests with the DFT code on ScAs and WSi₂, whose bands overlap by over 1 eV, it had the right signs, and missed their small coefficients by up to 7 μV/K. Our only test on a doped crystal whose bands overlap by over 0.1 eV in r²SCAN was Cu₃SbSe₄, which is really a semiconductor, and there it missed measured coefficients by up to 340 μV/K."}, "notes": ["Each mass is that of one parabolic band with as many holes and the same conductivity or Seebeck coefficient. Those are of the holes alone, and count the undoped crystal's own among them. The Seebeck mass is null where no such band was found.", "The values without an axis are for grains of all orientations side by side.", "While one sign of carrier conducts, the coefficient depends on how the relaxation time changes with energy, and not on its length. The second set of values has scattering in proportion to the density of states, which in doped crystals missed measurements by more, nearly always falling short, and sometimes had the wrong sign. Among undoped semimetals it had the measured sign in CoSi, NbP, NbAs, TaAs and ScAs, but on r²SCAN's bands not in Fe₂VAl.", "Doping only moves the Fermi level in the static crystal's bands, which is crude at 10²¹ per cm³. Phonon drag and polarons are left out, and whether the crystal can be so doped or so heated isn't calculated."], "caution": "Some of these results are doubtful; see the notes after them.", "structure": {"cell": {"a": 2.864, "c": 3.543}, "sites": [["Cu", "1a", 0, 0, 0], ["Au", "1d", 0.5, 0.5, 0.5]], "relaxed_in": "r²SCAN", "starting_structure": "a measured one from the Crystallography Open Database"}, "values": {"seebeck_coefficient_microvolt_per_K": null}, "ground_state": {"method": "r²SCAN", "program": "dft", "energy_above_hull_meV_per_atom": 0, "magnetic_order": "none"}, "notes_on_the_results": {"notes": ["The interpolation misses further points by about 12 meV, which is more than our check allows. So the figures are only a guide, and aren't counted as this crystal's values.", "The undoped crystal's own electrons and holes change the coefficient by 10 μV/K or more up to 10²¹ per cm³ at 300 K, up to 10²¹ at 600 K and up to 10²¹ at 900 K, and the second set's often at heavier doping and lower temperature too. Those values, of which some even have their sign reversed, hang on the overlap, and on giving electrons and holes the same relaxation time. r²SCAN can close a real gap.", "The bands have an overlap of 6.82 eV, against an overlap of 7.69 eV without spin–orbit coupling. A narrow gap or an overlap can change much with the method, and these results with it.", "Within 0.3 eV of their top, the valence bands have maxima at A (one valley). Valleys with a barrier of under 15 meV between them count as one.", "BoltzTraP2 interpolated the bands from 654 k-points that symmetry leaves distinct, and misses further points in and around the overlap by about 12 meV.", "If the real crystal has a gap, even HSE06 may leave it too narrow or closed, since the structure was relaxed without one, which can move the bonds that set it.", "The undoped values hang on the overlap, and the coefficient above all on the assumption that electrons and holes have the same relaxation time.", "No doping that was calculated gives the coefficient the carriers' own sign, so they have no power factor."]}, "run_times": {"this_property": ["r²SCAN+SOC single point with band energies, 3 runs (2 atoms, 1,568 k-points): from 14 s (bands at 135 k-points) to 16 s (bands at 263 k-points) on 4 vCPUs (AMD EPYC), summing to 44 s.", "BoltzTraP2, band interpolation and Boltzmann transport (2 atoms, 10 bands, 654 irreducible k-points): 23 s on 4 vCPUs (Intel Xeon).", "BoltzTraP2, band interpolation and search for valleys (2 atoms, 10 bands, 654 irreducible k-points): 8 s on 4 vCPUs (Intel Xeon).", "Together these used 5.0 vCPU-minutes."]}}